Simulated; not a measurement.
{"formula": "SeS2", "space_group": "P1", "property": "lattice thermal conductivity", "of": {"temperature_K": 300}, "method": {"name": "harmonic phonons by finite displacements in r²SCAN+rVV10", "program": "Our DFT code for the forces and phonopy 4.13 for the interpolation, with our own scripts for the force constants and sums", "known_error": "In our tests of r²SCAN, 11 of 136 crystals with a measured structure had an imaginary mode, and in 7 crystals whose lowest mode was at 20i to 73i cm⁻¹, VASP's lay within 9 cm⁻¹ of it."}, "notes": ["Wavevectors q are in the reciprocal axes of the conventional cell.", "The remaining notes are on the crystal's structure and ground state.", "The gap in r²SCAN+rVV10 is typically 20 to 30% too narrow, by our tests."], "caution": "Some of these results are doubtful; see the notes after them.", "structure": {"cell": {"a": 4.532, "b": 6.285, "c": 6.257, "alpha": 78.89, "beta": 88.56, "gamma": 69.65}, "sites": [["Se", "1a", 0, 0, 0], ["Se", "1a", 0.0176, 0.0066, 0.3744], ["S", "1a", 0.1636, 0.3077, 0.3815], ["S", "1a", 0.5703, 0.2996, 0.8747], ["S", "1a", 0.7155, 0.5695, 0.7451], ["S", "1a", 0.752, 0.5701, 0.4123]], "relaxed_in": "r²SCAN+rVV10", "starting_structure": "a calculated one from the Alexandria database"}, "values": {"conductivity_W_per_m_K": null}, "ground_state": {"method": "r²SCAN+rVV10", "program": "our DFT code", "energy_above_hull_meV_per_atom": 45, "magnetic_order": "none"}, "notes_on_the_results": {"notes": ["No conductivity was calculated, since the Boltzmann equation needs every phonon to be real.", "There are imaginary modes at 3 of the 8 wavevectors that were calculated. The lowest calculated mode is 32i cm⁻¹ at q = (1/2, 0, 0). It has 60% of its kinetic energy on S and 40% on Se. S moves furthest. So the crystal would distort at 0 K, unless zero-point motion prevents it. Heat can make such a structure stable, which harmonic phonons can't show."]}, "run_times": {"this_property": ["Our DFT code, r²SCAN+rVV10 single point, 37 runs (6 atoms, 192 k-points): 18 to 28 s each on 4 vCPUs (AMD EPYC), summing to 13 min.", "Our DFT code, r²SCAN+rVV10 single point, 126 runs (12 atoms, 96 k-points): 10 to 24 s each on 16 vCPUs, summing to 30 min.", "Our DFT code, r²SCAN DFPT permittivity and Born charges with their ground state (6 atoms, 96 k-points, further k-points of its own for the field's response): 19 s on 16 vCPUs (AMD EPYC).", "phonopy, phonon spectrum and thermal properties from given force constants (6 atoms): 2 s on 4 vCPUs (Intel Xeon).", "phonopy, phonon density of states from given force constants (6 atoms): 1 s on 4 vCPUs (Intel Xeon).", "Together these used 9.0 vCPU-hours."]}}